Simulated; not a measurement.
{"formula": "C3H4BN2Cl3", "space_group": "P-1", "property": "doping limits", "method": {"name": "r²SCAN+rVV10 supercells of the charged native defects, at one k-point, corrected for their size, and set against HSE06's band edges", "program": "VASP 6.6.1, with our DFT code for the band edges and the permittivity, and pydefect 0.10.1 for the correction", "known_error": "Where two crystals' limits differed by 0.75 eV or more, the one with the lower value had reached the higher measured carrier density in 26 of 26 p-type pairs, mostly against three oxides, and 36 of 47 n-type ones, and in wide gaps the limits can be too hopeful by 0.7 eV or more."}, "notes": ["A limit is the Fermi level at which the first of these native defects costs nothing, and says nothing of whether a dopant dissolves or is shallow. The growth may be as rich in Cl as the element is at 0 K, and isn't limited by the hot gas.", "The remaining notes are on the crystal's structure and ground state.", "In a crystal of molecules, the gap in r²SCAN+rVV10 was typically 35 to 45% narrower than by G₀W₀ in our tests."], "caution": "Some of these results are doubtful; see the notes after them.", "values": {"host_band_gap_eV": 5.69, "p_type_limit_above_valence_band_eV": 0.97, "n_type_limit_below_conduction_band_eV": 1.99, "growth_for_these_limits": "the only one that competing phases leave"}, "structure": {"cell": {"a": 5.986, "b": 7.166, "c": 8.467, "alpha": 84.48, "beta": 80.77, "gamma": 71.25}, "sites": [["C", "2i", 0.0252, 0.1388, 0.3188], ["C", "2i", 0.0538, 0.6624, 0.6693], ["C", "2i", 0.3006, 0.74, 0.7969], ["H", "2i", 0.0198, 0.4324, 0.382], ["H", "2i", 0.1263, 0.0414, 0.7898], ["H", "2i", 0.1768, 0.0269, 0.3588], ["H", "2i", 0.4476, 0.7313, 0.8589], ["B", "2i", 0.402, 0.3688, 0.7608], ["N", "2i", 0.1318, 0.9051, 0.7619], ["N", "2i", 0.2573, 0.5884, 0.7419], ["Cl", "2i", 0.2551, 0.251, 0.9363], ["Cl", "2i", 0.2942, 0.6513, 0.2042], ["Cl", "2i", 0.4097, 0.2437, 0.5769]], "relaxed_in": "r²SCAN+rVV10", "starting_structure": "a measured one from the Crystallography Open Database"}, "ground_state": {"method": "r²SCAN+rVV10", "program": "our DFT code", "energy_above_hull_meV_per_atom": 143, "magnetic_order": "none"}, "notes_on_the_results": {"notes": ["The limits are from vacancies of C, H, B, N and Cl; interstitial C, H, B, N and Cl; the antisites C on H, C on B, C on N, C on Cl, H on C, H on B, H on N, H on Cl, B on C, B on H, B on N, B on Cl, N on C, N on H, N on B, N on Cl, Cl on C, Cl on H, Cl on B and Cl on N. Of the sites of H, only three were calculated. Net charges are in brackets, with any spin. The elements' usual charges are no guide here, so each is taken with its electrons paired at growing charges of both signs, up to one that is too great for it, and beyond 4 only as far as its ions' full charges lead. Unpaired electrons are tried where one of those states has a level for them. A listed state needn't be the defect's stable one anywhere in the gap, and at a high charge may include carriers that the host traps beside it. A defect that rebuilds its bonds in a way that wasn't calculated may cost less, which would make a limit too hopeful. The supercell has 78 atoms, and its images lie 10.6 Å apart. There, at one mean-value k-point, away from Γ, VASP relaxed 585 defect structures with PBEsol, and then, with r²SCAN+rVV10, each defect's best at each charge that it held. A relaxation stops, often at its first step in the second functional, once it is predicted to gain under 4 meV more in the first or 8 meV in the second, and that gain is counted. One that runs out of steps may have up to 50 meV left. The size correction (after Kumagai and Oba) uses a static permittivity of 3.2 to 4.1 by axis.", "Aligned by the mean electrostatic potential, HSE06's valence-band top lies 0.47 eV below r²SCAN+rVV10's, and its conduction-band bottom 0.45 eV above r²SCAN+rVV10's, whose gap is 4.78 eV with the supercell's settings. The chemical potentials are bounded by the crystal's competing phases, calculated in our DFT code with r²SCAN+rVV10 at 0 K, and by H₂ and N₂ at 1000 K and 1 bar, with free energies from CODATA and the NIST-JANAF tables. Any lower form of its own formula is ignored. These energies put the crystal 141 meV per atom above its competing phases of other formulas, so it is taken as level with them, which narrows the chemical potentials' range or fixes them. No growth is in equilibrium with so unstable a crystal. Its own atoms' chemical potentials are on average 0.14 eV higher than those that are used, and one element's may be many times that, which could shift a limit either way.", "p-type limit: 0.97 eV, counted from the valence-band top into the gap. With the Fermi level there, N on C (+) costs nothing. This is with chemical potentials, counted from the elements at 0 K, of 0.00 eV for C, −0.88 eV for H, −2.82 eV for B, 0.00 eV for N and −0.71 eV for Cl, in equilibrium with elemental C, solid BN from the Materials Project, solid NH₄Cl from the Materials Project and solid BNH₃Cl₃ (structure by analogy). By these energies the crystal can't form from H₂ and N₂ at 1000 K and 1 bar (−0.71 eV for H and −1.03 eV for N).", "In that growth, with the Fermi level at the valence-band top, the formation energies, in the order in which the donors would pin it, are −0.97 eV for N on C (+), −0.27 eV for the Cl vacancy (+), −0.10 eV for interstitial H (+), 0.18 eV for the H vacancy (+), 0.26 eV for Cl on H (+, spin 1/2), 0.43 eV for C on B (+), 0.43 eV for H on C (+), 0.92 eV for B on H (2+), 0.52 eV for interstitial Cl (+), 1.81 eV for Cl on H (2+), 0.97 eV for interstitial N (+), 2.30 eV for N on H (2+), 2.60 eV for C on H (2+, spin 1/2), 4.70 eV for interstitial N (3+), 1.58 eV for N on H (+, spin 1/2), 3.17 eV for interstitial N (2+, spin 1/2), 3.20 eV for interstitial C (2+), 1.78 eV for B on C (+), 3.59 eV for Cl on N (2+), 1.83 eV for the C vacancy (+, spin 1/2), 2.10 eV for the B vacancy (+), 4.51 eV for N on Cl (2+), 2.59 eV for B on H (+, spin 1/2), 2.65 eV for C on N (+), 2.70 eV for interstitial C (+, spin 1/2), 2.74 eV for N on Cl (+, spin 1/2), 3.08 eV for C on H (+), 3.78 eV for N on B (+, spin 1/2), 3.84 eV for the N vacancy (+), 4.22 eV for Cl on N (+, spin 1/2), 4.44 eV for C on Cl (+) and 5.33 eV for interstitial B (+). Where a defect costs more at a greater charge, by these energies it never takes that charge with the Fermi level in the gap. For a lower form of the H vacancy (+), a lower form of the N vacancy (+), the N vacancy (3+), a lower form of interstitial C (2+), interstitial C (4+), interstitial B (3+), interstitial B (2+), a lower form of interstitial Cl (+), C on H (3+), a lower form of C on N (+), C on Cl (3+), C on Cl (2+), a lower form of H on C (+), H on B (2+), H on N (2+), a lower form of B on H (2+), B on N (2+), B on Cl (2+), B on Cl (4+), Cl on C (+), Cl on C (3+), Cl on B (2+) and a lower form of Cl on N (2+) there is only a rough estimate from PBEsol, by which each would pin the Fermi level later. N on C (+) has 1 H at 1.04 Å, where C had 1 H at 1.08 Å, and lies 0.3 Å off the site.", "n-type limit: 1.99 eV, counted from the conduction-band bottom into the gap. With the Fermi level there, the H vacancy (−) costs nothing. This is in the same growth. The limit depends on how stable solid BNH₃Cl₃ really is, for which only a predicted structure was used.", "In that growth, with the Fermi level at the conduction-band bottom, the formation energies, in the order in which the acceptors would pin it, are −1.99 eV for the H vacancy (−), −3.75 eV for H on B (2−), −1.27 eV for H on B (−, spin 1/2), −1.05 eV for C on N (−), −1.03 eV for H on C (−), −1.93 eV for Cl on B (2−), −0.93 eV for interstitial Cl (−), −0.88 eV for the C vacancy (−, spin 1/2), −1.60 eV for the B vacancy (2−, spin 1/2), −1.21 eV for the C vacancy (2−), −0.44 eV for interstitial H (−), −0.39 eV for B on C (−), −0.30 eV for interstitial N (−), −0.29 eV for N on H (2−), −0.12 eV for Cl on C (−), 0.70 eV for the N vacancy (2−, spin 1/2), 0.46 eV for the B vacancy (−), 1.36 eV for Cl on N (2−), 0.79 eV for N on H (−, spin 1/2), 0.85 eV for Cl on N (−, spin 1/2), 0.95 eV for Cl on B (−, spin 1/2), 0.96 eV for C on B (−), 0.99 eV for the N vacancy (−), 2.01 eV for H on N (2−), 1.17 eV for N on C (−), 2.82 eV for B on N (2−), 2.85 eV for interstitial C (2−), 3.14 eV for C on H (2−, spin 1/2), 3.22 eV for C on Cl (2−, spin 1/2), 1.65 eV for H on N (−, spin 1/2), 6.08 eV for C on H (3−), 2.41 eV for interstitial C (−, spin 1/2), 7.65 eV for B on Cl (3−, spin 1/2), 10.81 eV for B on Cl (4−), 2.75 eV for the Cl vacancy (−), 6.03 eV for B on Cl (2−), 3.09 eV for B on N (−, spin 1/2), 3.26 eV for C on H (−), 7.01 eV for B on H (2−), 5.00 eV for B on Cl (−, spin 1/2), 5.51 eV for C on Cl (−), 6.02 eV for B on H (−, spin 1/2) and 6.79 eV for interstitial B (−). Where a defect costs more at a greater charge, by these energies it never takes that charge with the Fermi level in the gap. For the C vacancy (4−), the B vacancy (3−), the N vacancy (3−), a lower form of the Cl vacancy (−), a lower form of interstitial C (2−), interstitial C (4−), a lower form of interstitial B (−), interstitial B (3−), interstitial N (3−), a lower form of interstitial Cl (−), a lower form of C on H (3−), C on B (3−), a lower form of C on Cl (−), C on Cl (3−), a lower form of H on C (−), H on C (3−), H on B (4−), a lower form of H on N (2−), a lower form of B on H (2−), B on H (4−), a lower form of B on Cl (2−), a lower form of B on Cl (4−), a lower form of B on Cl (3−, spin 1/2), a lower form of N on C (−), N on B (2−), N on B (4−), N on B (6−), N on Cl (2−), N on Cl (4−), a lower form of Cl on C (−), Cl on C (3−), Cl on C (5−), Cl on H (2−), Cl on B (4−) and Cl on N (4−) there is only a rough estimate from PBEsol, by which each would pin the Fermi level later. Around the H vacancy (−), its nearest N (at first 1.02 Å away) moves by under 0.05 Å on average.", "HSE06 often falls short in a gap this wide. DD-RSH-CAM, a hybrid whose exact exchange follows the crystal's screening in r²SCAN, puts the band edges 7.6 eV apart, by our DFT code and without spin–orbit coupling. With its edges in place of HSE06's, the same defects would give a p-type limit of 1.92 eV and an n-type limit of 2.98 eV. In our tests on four oxides and nitrides, published n-type limits lay within about 0.2 eV of DD-RSH-CAM's, and three p-type ones between the two hybrids'.", "The C vacancy (2+), the H vacancy (3+), the H vacancy (2+), the B vacancy (3+), the Cl vacancy (3+), the Cl vacancy (2+), interstitial H (3+), interstitial H (2+), interstitial Cl (3+), interstitial Cl (2+), C on B (3+), C on B (2+), C on N (3+), C on N (2+), C on Cl (5+), H on C (3+), H on C (2+), H on B (4+), H on N (4+), H on Cl (2+), H on Cl (+), B on C (3+), B on C (2+), B on H (4+), B on N (4+), N on C (3+), N on C (2+), N on H (4+), N on H (3+), N on B (2+), N on Cl (4+), N on Cl (3+), Cl on H (4+), Cl on H (3+), Cl on B (4+), Cl on N (4+) and Cl on N (3+) are left out, since each doesn't hold that charge here, and takes electrons from the valence band or from distant atoms. The H vacancy (3−), the H vacancy (2−), the Cl vacancy (3−), the Cl vacancy (2−), interstitial H (3−), interstitial H (2−), interstitial Cl (3−), C on H (4−), C on N (3−), C on N (2−), H on N (4−), H on N (3−), H on Cl (2−), H on Cl (−), B on C (3−), B on C (2−), B on N (4−), B on N (3−), N on C (3−), N on C (2−), N on H (4−), N on H (3−) and Cl on H (4−) are left out, since each doesn't hold that charge here, and gives electrons to the conduction band or to distant atoms. Whether a defect holds a charge was tested only in PBEsol or r²SCAN, so a state that is left out might be held with the Fermi level between r²SCAN's band edge and HSE06's. A hole or an electron in a wide orbital that is made of a band's own states is taken to move with that band's edge from r²SCAN to HSE06. The formation energies above include that change, which is 0.47 eV for the C vacancy (+, spin 1/2), 0.94 eV for N on Cl (2+), 0.94 eV for Cl on H (2+), 0.89 eV for C on H (3−) and 0.89 eV for B on Cl (4−)."]}, "run_times": {"this_property": ["Our DFT code, r²SCAN single point (26 atoms, 32 k-points): 13 s on 4 vCPUs (AMD EPYC).", "Our DFT code, r²SCAN single point (26 atoms, 140 k-points): 17 s on 16 vCPUs (AMD EPYC).", "Our DFT code, r²SCAN single point with band energies, 4 runs (26 atoms): from 7 s (32 k-points, bands at 31 k-points) to 13 s (32 k-points, bands at 131 k-points) on 16 vCPUs, summing to 38 s.", "Our DFT code, HSE06 single point with band energies (26 atoms, 18 k-points, bands at 2 k-points): 1.8 min on 16 vCPUs (Intel Xeon).", "Our DFT code, r²SCAN DFPT Γ-point phonons, permittivity and Born charges with their ground state (26 atoms, 32 k-points, further k-points of its own for the field's response): 63 s on 16 vCPUs (Intel Xeon).", "pydefect, finite-size charge corrections, 664 runs: 1 to 4 s each on 4 vCPUs, summing to 22 min.", "Our DFT code, r²SCAN DFPT permittivity and Born charges with their ground state (26 atoms, 32 k-points, further k-points of its own for the field's response): 15 s on 16 vCPUs (Intel Xeon).", "Our DFT code, RPA@r²SCAN dielectric matrix at one q-point with its ground state (26 atoms, 2 k-points, 1,414 empty bands, 150 eV screening cutoff): 39 s on 16 vCPUs (Intel Xeon).", "Our DFT code, DD-RSH-CAM single point (26 atoms, 18 k-points): 83 s on 16 vCPUs (Intel Xeon).", "Our DFT code, DD-RSH-CAM's screened stand-in single point with band energies (26 atoms, 18 k-points, bands at 2 k-points): 1.8 min on 16 vCPUs (Intel Xeon).", "Its runs, timed or not, include those on the perfect crystal, and any on an element, but not those behind its hull of competing phases."]}}